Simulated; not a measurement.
{"formula": "Zr2Ni2P3", "space_group": "C2/m", "property": "electric field gradients and quadrupole couplings", "method": {"name": "r²SCAN", "program": "our DFT code", "known_error": "In our tests on 74 crystals, 83 quadrupole couplings of various elements lay typically 10% from the measured ones, and within 25% four times in five, though small ones can be far off."}, "notes": ["The gradients are for atoms at rest. Vzz is the tensor's principal value of largest size. A coupling is the size of eQVzz/h, for the isotope's tabulated quadrupole moment Q (Stone, IAEA, INDC(NDS)-0833, 2021). A site's number counts its element's sites in the structure's order."], "caution": "Some of these results are doubtful; see the notes after them.", "structure": {"cell": {"a": 13.453, "b": 3.659, "c": 10.34, "beta": 124.09}, "sites": [["Zr", "4i", 0.1023, 0, 0.4492], ["Zr", "4i", 0.2384, 0, 0.8471], ["Ni", "4i", 0.0902, 0, 0.164], ["Ni", "4i", 0.4516, 0, 0.1862], ["P", "4i", 0.1073, 0, 0.9634], ["P", "4i", 0.3374, 0, 0.6874], ["P", "4i", 0.4098, 0, 0.3643]], "relaxed_in": "r²SCAN", "starting_structure": "a calculated one from the Alexandria database"}, "values": {"sites": {"Zr1": {"Vzz_1e21_V_per_m2": -5.28, "asymmetry": 0.82, "isotope": "91Zr", "quadrupole_coupling_size_MHz": 22.5, "highest_NQR_line_MHz": 6.13}, "Zr2": {"Vzz_1e21_V_per_m2": -4.28, "asymmetry": 0.54, "isotope": "91Zr", "quadrupole_coupling_size_MHz": 18.2, "highest_NQR_line_MHz": 5.2}, "Ni1": {"Vzz_1e21_V_per_m2": 2.11, "asymmetry": 0.32, "Vzz_axis": "towards a neighbouring P", "isotope": "61Ni", "quadrupole_coupling_size_MHz": 8.27, "highest_NQR_line_MHz": 4.21}, "Ni2": {"Vzz_1e21_V_per_m2": -2.08, "asymmetry": 0.53, "Vzz_axis": "along b", "isotope": "61Ni", "quadrupole_coupling_size_MHz": 8.13, "highest_NQR_line_MHz": 4.25}, "P1": {"Vzz_1e21_V_per_m2": 1.51, "asymmetry": 0.47}, "P2": {"Vzz_1e21_V_per_m2": 1.82, "asymmetry": 0.4}, "P3": {"Vzz_1e21_V_per_m2": 5.02, "asymmetry": 0.12}}}, "ground_state": {"method": "r²SCAN", "program": "our DFT code", "energy_above_hull_meV_per_atom": 30, "magnetic_order": "none"}, "notes_on_the_results": {"notes": ["By Löwdin's projections, Ni1's d orbitals hold 8.88 electrons, and dxy + dx²−y² − (dxz + dyz)/2 − dz² is +0.03, with z along the axis of Vzz; Ni2's d orbitals hold 8.89 electrons, and dxy + dx²−y² − (dxz + dyz)/2 − dz² is −0.03, with z along the axis of Vzz. These counts move charge from anions to cations, so they compare only between sites with like neighbours, and to about 0.03 electron. A positive imbalance makes Vzz more positive, but uneven p orbitals, which aren't counted, often outweigh it.", "The gradient at Ni1 and Ni2 is less sure than the known error says. In our repeats of gradients over 0.3 × 10²¹ V/m² that passed our other checks, our DFT code's and VASP's sizes differed by over a quarter at 17 of 48 sites of Ni and 12 of 44 of Ir, against 4% of all others.", "At Zr1, Zr2, P1, P2 and P3, a coarser mesh of k-points may change the gradient by up to a quarter, or by 0.04 × 10²¹ V/m² where it is small.", "Where the asymmetry is near 1, Vzz's sign and axis say little."]}, "run_times": {"this_property": ["Our DFT code, r²SCAN single point with electric field gradients, 2 runs (14 atoms): 17 s (450 k-points) and 28 s (960 k-points) on 16 vCPUs (AMD EPYC).", "Our DFT code, r²SCAN single point (14 atoms, 450 k-points): 24 s on 16 vCPUs (AMD EPYC).", "Together these used 18 vCPU-minutes."]}}